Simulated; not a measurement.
{"formula": "Rb7O2I3", "space_group": "Cmmm", "property": "band gap", "method": {"name": "HSE06, without phonons or spin–orbit coupling, but for the values that name the coupling", "program": "dft", "known_error": "In our tests on 150 semiconductors to which it gave 1 to 4 eV, HSE06 missed the measured gap by 0.3 eV on average, and was up to about 1 eV too narrow in ionic ones."}, "notes": ["The change that spin–orbit coupling makes to the gap is from HSE06 made self-consistent with it.", "Coordinates of k are in the reciprocal axes of the conventional cell."], "caution": "The crystal's structure or ground state is in some doubt; see the notes after the results.", "values": {"band_gap_eV": 1.92, "gap_type": "direct", "valence_top_at": "Γ", "conduction_bottom_at": "Γ", "least_direct_gap_eV": 1.92, "band_gap_with_spin_orbit_eV": 1.92, "least_direct_gap_with_spin_orbit_eV": 1.92}, "structure": {"cell": {"a": 5.58, "b": 27.8, "c": 5.444}, "sites": [["Rb", "2a", 0, 0, 0], ["Rb", "4i", 0, 0.1949, 0], ["Rb", "4i", 0, 0.4024, 0], ["Rb", "4j", 0, 0.0981, 0.5], ["O", "4i", 0, 0.1005, 0], ["I", "2c", 0.5, 0, 0.5], ["I", "4j", 0, 0.3103, 0.5]], "relaxed_in": "r²SCAN+rVV10", "starting_structure": "a calculated one from the Alexandria database"}, "ground_state": {"method": "r²SCAN+rVV10", "program": "dft", "energy_above_hull_meV_per_atom": 9, "band_gap_eV": 1.14, "band_gap_with_spin_orbit_eV": 1.14, "magnetic_order": "none"}, "notes_on_the_results": {"notes": ["The valence bands are as high at the zone-boundary point k = (0, 1, 0), to within 0.01 eV.", "The remaining notes are on the crystal's structure and ground state.", "The crystal's strongest bonds, judged by their lengths, formed layers before its relaxation, and now form a three-dimensional network."]}, "run_times": {"this_property": ["HSE06 single point with band energies (12 atoms, 45 k-points, bands at 4 k-points): 37 s on 32 vCPUs (Intel Xeon).", "HSE06 single point with band energies (12 atoms, 9 k-points, bands at 1 k-point): 8 s on 16 vCPUs (AMD EPYC).", "HSE06+SOC single point with band energies (12 atoms, 9 k-points, bands at 1 k-point): 31 s on 16 vCPUs (AMD EPYC).", "Together these used 30 vCPU-minutes."]}}